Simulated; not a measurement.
{"material": "amorphous Ta₆₂Cu₂₃Ir₈Pt₇", "nominal_atomic_percent": {"Cu": 23.0, "Ir": 8.0, "Pt": 7.0, "Ta": 62.0}, "how_its_cells_were_made": "The learned potential PET-MAD-S 1.6 cooled 6 melts of about 100 atoms (starting temperature 2500 to 3000 K) at 20 to 24 K/ps, with its pressure corrected to DFT's, to 45% of their starting temperature, and then to 300 K in a few ps. VASP, in r²SCAN at one k-point, without spin, then relaxed each glass's atoms and volume at 0 K. So fast a quench leaves more disorder than a real glass has, and the composition may really crystallise or unmix.", "cell": "Number 3 of 6. One cell's values scatter about the glass's.", "atoms_in_the_cell": {"Cu": 23, "Ir": 8, "Pt": 7, "Ta": 61}, "structure": {"method": "A learned potential's quench, relaxed in r²SCAN by VASP.", "cubic_cell_side_angstrom": 11.759, "positions_angstrom": {"Cu": [[1.9, 5.65, 1.34], [4.71, 10.15, 0.22], [7.83, 2.25, 0.43], [5.1, 11.01, 9.59], [2.72, 7.14, 9.08], [10.15, 0.73, 4.08], [9.02, 11.1, 6.67], [4.89, 7.97, 4.94], [3.24, 5.36, 3.87], [10.68, 10.24, 4.77], [8.12, 3.72, 2.66], [1.44, 8.61, 7.42], [9.27, 0.34, 1.72], [8.19, 1.09, 5.46], [11.22, 9.88, 7.01], [9.47, 3.96, 0.61], [4.94, 5.34, 5.57], [9.57, 10.74, 11.66], [0.81, 6.14, 7.98], [11.33, 7.39, 6.06], [7.87, 1.5, 3.16], [11.08, 5.88, 1.34], [11.25, 0.46, 6.21]], "Ir": [[5.23, 1.3, 11.44], [7.59, 7.24, 11.54], [11.36, 4.79, 6.21], [6.88, 3.22, 5.0], [4.7, 11.69, 6.91], [7.14, 9.94, 11.03], [4.47, 5.62, 8.01], [4.26, 3.11, 4.09]], "Pt": [[0.75, 7.96, 1.72], [1.06, 1.97, 10.1], [10.45, 4.7, 3.51], [7.06, 10.2, 8.2], [6.86, 5.71, 9.46], [2.86, 0.0, 11.2], [4.27, 4.91, 1.59]], "Ta": [[6.74, 11.74, 1.31], [11.17, 8.14, 9.04], [2.73, 9.65, 9.54], [0.81, 6.12, 3.82], [4.55, 2.94, 6.83], [8.27, 10.6, 3.88], [9.36, 5.92, 7.74], [3.06, 8.03, 0.09], [10.16, 1.31, 8.51], [3.17, 2.93, 11.7], [10.27, 8.13, 0.09], [7.27, 7.89, 3.98], [9.65, 10.48, 9.18], [3.51, 10.37, 4.59], [2.86, 1.43, 5.31], [9.41, 3.11, 6.56], [3.3, 7.68, 3.0], [1.02, 2.24, 7.39], [2.33, 10.13, 1.94], [6.91, 4.38, 7.21], [0.39, 3.81, 0.15], [1.97, 11.02, 6.75], [0.61, 11.34, 8.99], [6.4, 9.99, 5.72], [8.97, 8.52, 6.31], [3.73, 0.69, 2.2], [10.32, 1.52, 11.2], [11.29, 4.05, 9.03], [1.06, 8.92, 4.4], [3.45, 1.16, 8.82], [6.77, 4.74, 0.28], [10.78, 2.35, 2.26], [5.69, 0.75, 4.46], [6.57, 7.2, 6.91], [4.3, 9.08, 7.39], [1.95, 3.15, 2.7], [7.61, 0.6, 10.2], [8.51, 6.18, 1.99], [8.3, 8.11, 9.21], [0.57, 9.89, 11.29], [2.86, 6.96, 6.23], [8.48, 3.3, 9.44], [4.1, 5.64, 10.81], [5.49, 9.89, 2.84], [8.12, 9.13, 1.57], [11.07, 10.35, 2.09], [0.99, 0.92, 0.98], [1.05, 0.15, 3.75], [5.35, 8.14, 9.93], [10.1, 7.95, 3.44], [5.6, 7.37, 1.38], [0.12, 2.7, 4.77], [9.62, 5.74, 10.58], [2.56, 4.14, 9.03], [5.68, 2.67, 2.04], [8.63, 5.71, 5.07], [6.16, 5.31, 3.4], [0.74, 6.44, 10.81], [2.19, 4.38, 6.0], [6.86, 1.47, 7.63], [5.46, 3.2, 9.62]]}}, "density": {"method": "The volume that VASP's r²SCAN gave after the learned potential's quench.", "known_error": "Against 31 measured amorphous metals it was 3% high on average, and its root-mean-square error in a change was 9%.", "g_per_cm3": 15.7}, "resistivity": {"method": "Calculated by the Kubo–Greenwood formula, in r²SCAN without spin, by our plane-wave PAW DFT code, at 500 eV on a shifted 3×3×3 mesh. The formula's delta function is broadened to a half-width of 0.1 eV at 1/e of its height. The conductivity is averaged over the axes. The structure is VASP's relaxed one, with no thermal motion, so the temperature enters only by the Fermi function. Spin–orbit coupling, localisation beyond the cell, and a real sample's impurities, voids and surfaces are left out.", "known_error": "It narrowly missed our bar on 93 measured amorphous metals with under 40% of Mn, Fe and Co. It was about 10% low on average, and the root-mean-square error of the logarithm was 26% (32% among films), against 53% for one constant. By a split made afterwards, the 71 that are based on transition metals give 21% against 28%, with 83% of clearly different pairs in the right order, where our bar is 85%. All ten that measure over 300 µΩ cm came out at 0.4 to 0.7 of that. Only one of the 93 held nitrogen, and none was a boride or phosphide of an early transition metal.", "at_300_k_microohm_cm": 154.0, "at_other_broadenings_microohm_cm": {"0.05 eV": 161.0, "0.2 eV": 154.0, "0.4 eV": 153.0}, "notes_on_the_results": {"cautions": ["Among the checked alloys that were calculated at 100 to 200 µΩ cm, one constant did as well as this method (22%), so a small difference from another such alloy may not be real."]}}, "density_of_states": {"method": "Our sums over the same levels, in r²SCAN without spin, by our plane-wave PAW DFT code, each broadened by exp(−x²/s²) with s = 0.15 eV, and counting both spins.", "known_error": "It wasn't checked against measurements. A measured Sommerfeld coefficient is larger than the bare one, by the electrons' coupling to vibrations and spins.", "at_the_fermi_level_per_ev_and_atom": 0.72}, "run_times": ["r²SCAN ground state and Kubo–Greenwood sums in our DFT code (99 atoms): 499 s on 16 vCPUs (AMD EPYC)."]}